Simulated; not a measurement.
{"formula": "Tl3Mn2Br8", "space_group": "C2/m", "property": "electric field gradients and quadrupole couplings", "method": {"name": "r²SCAN+U+rVV10 (U = 1.7 eV on Mn)", "program": "dft", "known_error": "In our tests on 74 crystals, none a known magnet or with a U, 83 quadrupole couplings lay typically 10% from the measured ones, but small ones can be far off, and in four salts with nearly degenerate d orbitals Fe's Mössbauer splittings were mostly 1.6 to 3 times too large."}, "notes": ["The gradients are for atoms at rest. Vzz is the tensor's principal value of largest size. A coupling is the size of eQVzz/h, for the isotope's tabulated quadrupole moment Q (Stone, IAEA, INDC(NDS)-0833, 2021). A site's number counts its element's sites in the structure's order.", "Spin–orbit coupling is left out, which can move the gradients at and beside Tl. In our tests it moved some heavy elements' by next to nothing, and Bi's in Bi₂Se₃ by over half.", "We haven't compared a gradient at Tl1 and Tl2 with measurement, so the known error doesn't cover it.", "The gradients are those of the magnetic state, whose order, uneven filling of the orbitals or slight distortion can give a site a gradient or an asymmetry that the structure's symmetry forbids. Where it makes a site's atoms differ, the largest is given. An NQR line leaves out the hyperfine field of that order, which would split it.", "The remaining notes are on the crystal's structure and ground state.", "r²SCAN+U+rVV10 can choose the wrong magnetic order, or give one to a crystal that really has none."], "caution": "Some of these results are doubtful; see the notes after them.", "structure": {"cell": {"a": 13.352, "b": 7.569, "c": 9.577, "beta": 115.14}, "sites": [["Tl", "2a", 0, 0, 0], ["Tl", "4i", 0.1659, 0, 0.6001], ["Mn", "4i", 0.3883, 0, 0.2089], ["Br", "4i", 0.2523, 0, 0.3183], ["Br", "4i", 0.3379, 0, 0.931], ["Br", "8j", -0.0037, 0.2336, 0.6993]], "relaxed_in": "r²SCAN+U+rVV10 (U = 1.7 eV on Mn)", "starting_structure": "a calculated one from the Alexandria database"}, "values": {"sites": {"Tl1": {"Vzz_1e21_V_per_m2": -10.9, "asymmetry": 0.22}, "Tl2": {"Vzz_1e21_V_per_m2": -9.94, "asymmetry": 0.49}, "Mn": {"Vzz_1e21_V_per_m2": 1.52, "asymmetry": 0.98, "isotope": "55Mn", "quadrupole_coupling_size_MHz": 12.1, "highest_NQR_line_MHz": 3.21}, "Br1": {"Vzz_1e21_V_per_m2": 14.1, "asymmetry": 0.38, "Vzz_axis": "towards a neighbouring Mn", "isotope": "79Br", "quadrupole_coupling_size_MHz": 105, "highest_NQR_line_MHz": 53.9}, "Br2": {"Vzz_1e21_V_per_m2": 27.7, "asymmetry": 0.15, "Vzz_axis": "at 16° to its shortest bond (to Mn)", "isotope": "79Br", "quadrupole_coupling_size_MHz": 206, "highest_NQR_line_MHz": 104}, "Br3": {"Vzz_1e21_V_per_m2": 16.3, "asymmetry": 0.15, "Vzz_axis": "at 16° to its shortest bond (to Mn)", "isotope": "79Br", "quadrupole_coupling_size_MHz": 122, "highest_NQR_line_MHz": 61.0}}}, "ground_state": {"method": "r²SCAN+U+rVV10", "program": "dft", "energy_above_hull_meV_per_atom": 128, "magnetic_order": "ferromagnetic"}, "notes_on_the_results": {"notes": ["By Löwdin's projections, Br1's p orbital along the axis of Vzz holds 1.75 electrons, and the two across it 1.86 each on average; Br2's p orbital along the axis of Vzz holds 1.65 electrons, and the two across it 1.91 each on average; Br3's p orbital along the axis of Vzz holds 1.73 electrons, and the two across it 1.85 each on average. These counts move charge from anions to cations, so they compare only between sites with like neighbours, and to about 0.03 electron. In our tests such counts followed large changes of a gradient, but not always those of about 10%.", "At Tl1, Tl2 and Mn, a coarser mesh of k-points may change the gradient by up to a quarter, or by 0.04 × 10²¹ V/m² where it is small.", "Where the asymmetry is near 1, Vzz's sign and axis say little.", "The remaining notes are on the crystal's structure and ground state.", "The electrons with a U may settle in several states, and this is the lowest that a search found in this cell.", "The crystal comes out as a metal with its U, which suits insulators: a U favours moments, and an order of charges or orbitals that would open a gap can be missed."]}, "run_times": {"this_property": ["r²SCAN+U+rVV10 single point with electric field gradients, 2 runs (13 atoms, spin-polarised): 68 s (245 k-points) and 2.7 min (486 k-points) on 16 vCPUs (Intel Xeon).", "r²SCAN+U+rVV10 single point (13 atoms, 240 k-points, spin-polarised): 1.8 min on 16 vCPUs (Intel Xeon).", "Together these used 90 vCPU-minutes."]}}